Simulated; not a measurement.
{"formula": "BiGa2O2(AsO4)", "space_group": "C2/c", "property": "relaxed structure and formation energy", "method": {"name": "r²SCAN", "program": "dft", "known_error": "On oxides and halides in our tests, it missed measured formation enthalpies by 0.07 eV per atom and volumes by 1% on average. Its competing phases and elements may have used any of our builds. Put on one zero, their energies agreed within 0.13 meV per atom in nine of ten, but about one magnetic run in fifty ended in another state."}, "notes": ["A learned potential took the relaxation's first steps, and DFT finished it. No distortion of lower symmetry was looked for, except any that an order of spins or orbitals brings, so the crystal may be unstable against one.", "The values with spin–orbit coupling rest on a further run, with no atom moved. All the others leave it out. In our tests on four compounds of Pb, formation energies lay 0.12 eV per atom below measured enthalpies on average without the coupling, and 0.03 below with it.", "The hull is built from a list of measured and predicted phases of these elements, in the same method. Most of those were relaxed by a learned potential and then loosely by DFT, which in a few left the potential's cell as it was.", "Without spin–orbit coupling, which lowers free atoms of Tl, Pb, Bi and Po, the cohesive energy is too high.", "A label such as O1 counts that element's sites, in the structure's order.", "Our list of phases has no other structure of this formula, so none was compared.", "With spin–orbit coupling a gap in r²SCAN is usually too narrow, so it needn't be nearer the real one than the gap without."], "values": {"formation_energy_eV_per_atom": -1.645, "energy_above_hull_meV_per_atom": 70, "cohesive_energy_eV_per_atom": 4.43, "band_gap_eV": 2.68, "gap_is_direct": true, "least_direct_gap_eV": 2.68, "density_g_per_cm3": 6.17, "volume_Å3_per_atom": 13.99, "magnetic_order": "none", "formation_energy_with_spin_orbit_eV_per_atom": -1.593, "band_gap_with_spin_orbit_eV": 2.46, "least_direct_gap_with_spin_orbit_eV": 2.46, "dimensions_of_bonding": 3, "is_polar": false, "nearest_neighbours_Å": {"As–O": 1.8, "Ga–O": 1.81, "Bi–O": 2.24}, "neighbours": {"Bi": "8 O (4 at 2.24 to 2.38 and 4 at 2.69 to 2.79 Å)", "Ga": "4 O at 1.81 to 1.89 Å [GaO₄ tetrahedron, angles 94 to 126°]", "As": "4 O (2 at 1.80 and 2 at 2.07 Å, the nearest two 101° apart)", "O1": "1 As at 1.80 Å, 1 Ga at 1.89 Å (As–O–Ga 133°) and 1 Bi at 2.38 Å", "O2": "1 Ga at 1.81 Å, 1 As at 2.07 Å and 1 Bi at 2.24 Å", "O3": "2 Ga at 1.82 and 1.84 Å (141° apart) and 2 Bi at 2.69 and 2.79 Å"}, "shortest_distances_of_other_pairs_Å": {"Ga–Ga": 3.46, "Bi–Ga": 3.46}, "lowest_mixture_of_other_formulas": [{"formula": "Ga2O3", "space_group": "C2/m", "share_of_atoms": 0.5, "formation_energy_eV_per_atom": -2.087, "structure_is_from": "the Materials Project"}, {"formula": "BiAsO3", "space_group": "P2_1/c", "share_of_atoms": 0.5, "formation_energy_eV_per_atom": -1.344, "structure_is_by_analogy": true}], "energy_above_that_mixture_meV_per_atom": 70}, "structure": {"cell": {"a": 10.333, "b": 9.871, "c": 5.638, "beta": 103.35}, "sites": [["Bi", "4e", 0, 0.1662, 0.25], ["Ga", "8f", 0.2225, 0.1014, 0.7994], ["As", "4e", 0, 0.6431, 0.25], ["O", "8f", 0.1095, 0.2414, 0.6458], ["O", "8f", 0.1116, 0.3281, 0.1025], ["O", "8f", 0.1661, 0.0193, 0.0472]], "relaxed_in": "r²SCAN", "before_relaxation": {"source": "a calculated one from the Alexandria database", "space_group": "C2/c", "cell": {"a": 10.523, "b": 9.886, "c": 5.705, "beta": 103.84}, "sites": [["Bi", "4e", 0, 0.168, 0.25], ["Ga", "8f", 0.2195, 0.1013, 0.7991], ["As", "4e", 0, 0.6387, 0.25], ["O", "8f", 0.1097, 0.2447, 0.6442], ["O", "8f", 0.1128, 0.334, 0.1039], ["O", "8f", 0.1587, 0.0185, 0.0419]]}}, "notes_on_the_results": {"notes": ["Through its 8 O, Bi shares edges with 2 Bi, 4 Ga and 2 As, and corners with 4 Ga. Through its 4 O, Ga shares edges with 2 Bi, and corners with 2 Bi, 2 Ga (Ga–O–Ga 141°) and 2 As. Through its 4 O, As shares edges with 2 Bi, and corners with 4 Ga.", "The formation energy is relative to rhombohedral Bi, α-Ga, black As (not its usual form) and O₂ molecules.", "No moments survive from a start with parallel spins.", "The band gap is direct, at the zone-boundary point k = (1, 0, 0). Here k is in the reciprocal axes of the conventional cell.", "Without spin–orbit coupling, a wide gap in r²SCAN of an oxide of Bi is typically within about 10% of the measured edge of absorption."]}, "run_times": {"relaxation_and_ground_state": ["The learned potential PET-MAD, first guess at the structure, which DFT may not use (20 atoms): 12 s on 4 vCPUs (Intel Xeon).", "r²SCAN single point, 2 runs (20 atoms): 12 s (24 k-points) and 28 s (36 k-points, spin-polarised) on 4 vCPUs (AMD EPYC).", "r²SCAN single point (20 atoms, 144 k-points): 10 s on 16 vCPUs (AMD EPYC).", "r²SCAN relaxation (20 atoms, 36 k-points, 7 steps): 10 s on 16 vCPUs (AMD EPYC).", "r²SCAN single point with band energies (20 atoms, 36 k-points, bands at 90 k-points): 15 s on 16 vCPUs (AMD EPYC).", "r²SCAN single point with band energies, 2 runs (20 atoms, 36 k-points): 16 s (bands at 19 k-points) and 25 s (bands at 26 k-points) on 4 vCPUs (AMD EPYC).", "r²SCAN+SOC single point with band energies, 2 runs (20 atoms, 24 k-points): 15 s (bands at 10 k-points) and 16 s (with a search for the band edges over many further k-points) on 16 vCPUs (AMD EPYC).", "Together these used 24 vCPU-minutes."]}}